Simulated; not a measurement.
{"formula": "EuAuSb", "space_group": "P6_3/mmc", "property": "sound speeds, the Debye temperature, and rough estimates of the thermal conductivity", "method": {"name": "Christoffel's equation for sound, starting from the crystal as relaxed in r²SCAN+D3", "program": "dft", "run_in": "r²SCAN+D3", "by_quantity": ["Debye temperature, longitudinal speed of sound, transverse speed of sound: r²SCAN+D3, from the elastic constants"], "in_general": "The elastic constants, from strained cells in the ground state's own method, give the speeds and the Debye temperature. Cahill's model gives the conductivity of a glass, and Slack's formula a rough one for the crystal, with no scattering calculated and the anharmonicity guessed from Poisson's ratio. In our test on 51 measured crystals, with r²SCAN's elastic constants, Slack's was typically off by a factor of 2.6, either way. The ground state's own program gives the stresses. Our own scripts fit the elastic constants to them, and apply the published formulas."}, "structure": {"cell": {"a": 4.679, "c": 8.292}, "sites": [["Eu", "2a", 0, 0, 0], ["Au", "2c", "1/3", "2/3", 0.25], ["Sb", "2d", "1/3", "2/3", 0.75]], "relaxed_in": "r²SCAN+D3", "starting_structure": "a measured one from the Crystallography Open Database"}, "values": {"longitudinal_sound_speed_of_a_polycrystal_in_km/s": 3.21, "shear_sound_speed_of_a_polycrystal_in_km/s": 1.79, "Debye_mean_of_the_sound_speeds_in_km/s": 1.97, "highest_sound_speed_in_any_direction_in_km/s": 3.74, "lowest_sound_speed_in_any_direction_in_km/s": 1.72, "acoustic_impedance_of_a_polycrystal_in_MRayl": 31.9, "Debye_temperature_from_the_elastic_constants_in_K": 198, "least_lattice_thermal_conductivity_at_300_K_by_Cahill's_model_in_W/(m_K)": 0.42, "lattice_thermal_conductivity_at_300_K_by_Slack's_formula_in_W/(m_K)": null}, "notes_on_the_results": {"notes": ["Sound, from the elastic constants by the DFT code's r²SCAN+D3: in a polycrystal 3.21 km/s lengthwise and 1.79 in shear, from a bulk modulus of 60.2 GPa, a shear modulus of 31.8 GPa and a density of 9.94 g/cm³. Its acoustic impedance is 31.9 MRayl.", "The three waves' speeds in km/s are 3.74, 1.86 and 1.72 along a; 2.52, 1.72 and 1.72 along c. Over all directions they range from 1.72 to 3.74.", "Debye temperature: 198 K, from a mean speed of 1.97 km/s, which is over the single crystal's directions and weights the slowest waves most.", "Cahill's model gives 0.42 W/(m K) at 300 K for the conductivity that its lattice would have as a glass, which is roughly the least that it could have.", "In r²SCAN+D3 it is a metal, whose electrons carry and scatter heat, so Slack's estimate is left out."]}, "run_times": {"this_calculation": ["r²SCAN+D3 relaxation in a fixed cell for the elastic constants, 5 runs (6 atoms, 1,800 k-points, spin-polarised): from 29 s (1 step) to 8.5 min (7 steps) on 16 vCPUs, summing to 15 min."]}}